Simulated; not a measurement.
{"formula": "Sr3Cu3Zn", "space_group": "Cmcm", "property": "optical response and colour of a metal", "method": {"name": "r²SCAN", "program": "dft", "known_error": "In our tests on 21 metals, its reflectance near 633 nm missed the measured one by 4 percentage points in the median, but by 19 to 28 in copper, TiN and AuAl₂, and in an earlier test by 38 in VN."}, "notes": ["The spectrum is that of independent particles, without local fields or spin–orbit coupling. The free electrons' damping isn't calculated, but taken as 0.1 eV. The transitions between bands are smeared by 0.1 eV, and their lifetimes, which would smooth peaks and dips, are left out.", "A reflectance is a flat surface's at normal incidence, and the colour is that of its mirror reflection in daylight. They and ε are means over polarisations. The film is free-standing and has that mean ε, and the sunlight is AM1.5G. The sphere is far smaller than the wavelength, and a value for a range is a mean over photon energy.", "r²SCAN puts the filled d bands of Cu too high, so any transitions from them begin too low, in a true metal by some tenths of an eV.", "The lowest plasmon is taken as the first energy at which ε₁ rises through zero with an ε₂ under 2, or under 5 if that zero is sharp. The strongest peak of energy loss can lie far higher."], "structure": {"cell": {"a": 4.365, "b": 11.33, "c": 14.109}, "sites": [["Sr", "4c", 0, 0.0144, 0.25], ["Sr", "8f", 0, 0.269, 0.6056], ["Cu", "4c", 0, 0.3295, 0.25], ["Cu", "8f", 0, 0.445, 0.0799], ["Zn", "4a", 0, 0, 0]], "relaxed_in": "r²SCAN", "starting_structure": "a calculated one from the Alexandria database"}, "values": {"unscreened_plasma_energy_of_free_electrons_eV": 2.77, "least_unscreened_plasma_energy_over_polarisations_eV": 1.79, "polarisation_of_plasmon_and_onset": "along a", "lowest_plasmon_eV": 7.62, "interband_onset_eV": null, "reflectance_percent": {"450 nm": 59, "550 nm": 68, "633 nm": 68, "650 nm": 69}, "permittivity_at_633_nm": {"ε1": -10, "ε2": 11}, "interband_ε2": {"0.5 eV": 112, "0.75 eV": 65, "1 eV": 42, "1.25 eV": 28, "1.5 eV": 18, "2 eV": 11, "3 eV": 4.6, "5 eV": 2.9}, "plasmonic_quality_−ε1/ε2_at_633_nm": 0.91, "colour_CIELAB": {"L*": 86, "a*": -3, "b*": 8, "C*": 8}, "sunlight_absorbed_by_an_opaque_piece_percent": 31, "daylight_through_a_10_nm_film_percent": 40, "width_of_hyperbolic_range_eV": 0.0, "absorption_of_a_small_sphere_in_water_um2_per_um3": {"400 to 700 nm": 36, "700 to 1350 nm": 4.5}, "mean_interband_ε2_from_800_to_2500_nm": 49}, "ground_state": {"method": "r²SCAN", "program": "dft", "energy_above_hull_meV_per_atom": 50, "magnetic_order": "none"}, "notes_on_the_results": {"notes": ["The free electrons' plasma energy is 2.77 eV (3.4 along a, 1.8 along b and 2.8 along c). The plasmon is given for light polarised along a, where the crystal conducts best. That polarisation's ε₁ first rises through zero at 0.39 eV, but with an ε₂ of 144 that is too damped to count as a plasmon. The lowest zero that is sharp, or has little loss, is the plasmon at 7.62 eV. By axis, the lowest plasmons are: 7.62 eV (a zero at 0.39 eV is too damped) along a, 7.23 eV (a zero at 0.17 eV is too damped) along b and 7.18 eV (a zero at 0.24 eV is too damped) along c.", "For light polarised along a, the ε₂ of the transitions between bands is already over 1 at 0.3 eV, the lowest energy that is looked at, so no onset is given. A clear window, in which it stays under 1 just above the plasmon, is looked for only where the plasmon lies under 5 eV.", "At 633 nm, by axis, ε is −13 + 7.9i along a, −6.4 + 14i along b and −11 + 11i along c. Depending on the polarisation, it reflects 78% along a, 59% along b and 69% along c, a contrast of 19 points.", "Between 0.5 and 5 eV, a small sphere of it in water absorbs with its most prominent peak at 4.92 eV, where its cross-section for each volume is 117 μm² per μm³ and ε is −1.6 + 2.7i for the polarisation that absorbs most. The sphere's plasmon needs ε₁ near −3.5 and a small ε₂.", "From 0.48 eV to 1.02 eV, ε₁ is negative for one polarisation and positive for another, and that is the widest of several such stretches. But to count as hyperbolic it has to be larger in size than ε₂ in both, and no such range is 0.05 eV wide. Within that stretch it comes nearest at 0.80 eV, where ε is −54 + 69i along a, 14 + 42i along b and −34 + 69i along c."]}, "run_times": {"this_property": ["r²SCAN single point with independent-particle optics (14 atoms, 160 k-points, 40-point k-mesh for the optics, 227 bands, k·p interpolation between the k-points): 2.9 min on 4 vCPUs (AMD EPYC)."]}}